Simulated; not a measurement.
{"formula": "Cu(NH3)2Cl2", "space_group": "Cmcm", "property": "orbital make-up of the electronic states", "method": {"name": "r²SCAN+U+rVV10 (U = 3 eV on Cu), with Löwdin's projections of the states", "program": "our DFT code", "known_error": "In our tests on eleven compounds of Cr to Ni, VASP's U, which acts on other orbitals than our DFT code's, gave the d states 1 to 9 points more of the valence edge, in one made the lowest empty state another band's, and moved the d states' centre up by up to 0.4 eV and the anion's p down by up to 0.6 in the five where those were compared, while another choice of orbitals often changes a share by 10 to 60% of itself."}, "notes": ["Our DFT code projects the states on free atoms' orbitals, made orthogonal by Löwdin's method, and our own script averages over energy, so counts and shares are approximate.", "A shell's centre is the mean energy of the middle 80% of its filled states, over all its element's atoms, and its marks are the means around their 10% and 90% points. Its count includes its share of the bonds, so a formally empty shell has one too.", "What a shell has below the lowest energy that is counted, as in the 2s bands of N, O and F, is left out, so its count can be short.", "Energies are from the valence-band top, and states are counted down to −12 eV. A shell may have gaps between its marks, so its centre is a mean and needn't be a level. Weight in a distant band can pull a mark far out, and the centre too.", "The U lowers the filled states of the shell that it acts on and raises the empty ones, so these figures depend on its size.", "The shares of the highest filled and the lowest empty state are means over any states that are degenerate with them. Those within 0.3 eV can differ, since a flatter band nearby can outweigh that state.", "The rest of the states lies in shells that aren't named, such as most elements' outer s, or in no orbital, as between the atoms. Most metals' empty p shells aren't projected on, so their neighbours' counts and shares take in part of that weight.", "The remaining notes are on the crystal's structure and ground state.", "In our tests on ten oxides and oxychlorides of divalent Cu, the gap in r²SCAN with a U missed measured ones by 0.4 eV on average, and was from 1.0 too narrow to 0.4 too wide.", "r²SCAN+U+rVV10 can choose the wrong magnetic order, or give one to a crystal that really has none."], "caution": "The crystal's structure or ground state is in some doubt; see the notes after the results.", "values": {"filled_shells": {"Cu 3d": {"electrons_per_atom": 9.3, "centre_eV": -3.23, "lower_mark_eV": -5.0, "upper_mark_eV": -1.7}, "N 2p": {"electrons_per_atom": 4.3, "centre_eV": -5.65, "lower_mark_eV": -7.1, "upper_mark_eV": -2.3}, "H 1s": {"electrons_per_atom": 0.4, "centre_eV": -6.75, "lower_mark_eV": -7.2, "upper_mark_eV": -4.7}, "Cl 3p": {"electrons_per_atom": 5.6, "centre_eV": -1.61, "lower_mark_eV": -3.5, "upper_mark_eV": -0.5}}, "shares_within_0.3_eV_of_the_valence_band_top_percent": {"Cl 3p": 54, "Cu 3d": 21, "N 2p": 21, "H 1s": 1, "the rest": 4}, "shares_within_0.3_eV_of_the_conduction_band_bottom_percent": {"Cu 3d": 57, "Cl 3p": 21, "N 2p": 14, "H 1s": 1, "the rest": 7}, "shares_of_the_highest_filled_state_percent": {"Cl 3p": 59, "Cu 3d": 22, "N 2p": 16, "the rest": 3}, "shares_of_the_lowest_empty_state_percent": {"Cu 3d": 59, "Cl 3p": 21, "N 2p": 12, "H 1s": 1, "the rest": 8}}, "structure": {"cell": {"a": 7.625, "b": 10.68, "c": 5.655}, "sites": [["Cu", "4c", 0, 0.1102, 0.25], ["N", "8g", 0.242, 0.6093, 0.25], ["H", "8g", 0.1958, 0.5196, 0.25], ["H", "16h", 0.1905, 0.3474, 0.6049], ["Cl", "4c", 0, 0.3338, 0.25], ["Cl", "4c", 0, 0.8882, 0.25]], "relaxed_in": "r²SCAN+U+rVV10 (U = 3 eV on Cu)", "starting_structure": "a measured one from the Crystallography Open Database"}, "ground_state": {"method": "r²SCAN+U+rVV10", "program": "our DFT code", "energy_above_hull_meV_per_atom": 35, "magnetic_order": "antiferromagnetic"}, "notes_on_the_results": {"notes": ["The remaining notes are on the crystal's structure and ground state.", "The lowest calculated mixture of competing phases rests on the fitted energy of Cu, with which that metal's compounds are usually off by 0.1 eV for each of its atoms, and seldom by over 0.3. Alloys and other metal-rich compounds of Cu are left out in r²SCAN+U+rVV10, and one of them might lower the mixture.", "The electrons with a U may settle in several states, and this is the lowest that a search found in this cell."]}, "run_times": {"this_property": ["Our DFT code, r²SCAN+U+rVV10 single point with density of states (44 atoms, 60 k-points, 480-point k-mesh for the density of states, spin-polarised): 73 s on 16 vCPUs (AMD EPYC)."]}}